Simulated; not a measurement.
{"material": "amorphous C₆₄H₃₆ at 2.759 g/cm³", "family": "covalent amorphous films", "design": {"base": "C", "second": "H", "second_percent": 36, "third": null, "third_percent": 0, "fourth": null, "fourth_percent": 0, "packing": 105}, "nominal_atomic_percent": {"C": 64.0, "H": 36.0}, "method": "One cell of this glass, which learned potentials quenched from the melt and DFT then relaxed. One cell's values scatter about the glass's. Springs hindered gas molecules from forming while it was hot, and where there is Si they also hinder any O from bonding to C or H. The density is an input. So fast a quench leaves far more dangling bonds than a real film has, and the composition may really crystallise or unmix. VASP then calculated the cells in r²SCAN+rVV10 at one k-point, without spin. A cell counts as relaxed if no force is over 0.15 eV/Å. A learned potential proposes how the ions follow a strain or a field, and directions in which it slides are pinned. That can leave one cell's modulus a fifth too high. The moduli are Voigt's averages, an upper bound. Neighbours are counted within 0.4 Å of the sum of their covalent radii but not across four-membered rings, and their means are over the atoms other than hydrogen. The mean bond length averages each kind of bond's median, and leaves out bonds to hydrogen. The formation energy is from the elements' crystals and molecules, whose runs had their own cutoff and k-meshes, with no correction. The electrons' responses are plain r²SCAN's. The spectrum is of independent electrons on a finer mesh, with the empty bands raised by HSE06's shift. The index is at 633 nm, from ε∞ in a finite field, with that spectrum's dispersion. A defect's absorption can pull a cell's index below √ε∞.", "check_against_measurements": {"summary": "Against measurements on deposited films, at their measured densities, this method's mean error, and its root-mean-square error in a change, were: Young's modulus 15% high and 31% (9 cases, and 4 with no value); index 31% high and 76% (10 cases, and 7 with no value); dielectric constant κ 4% low and 23% (13 cases, and 1 with no value). Over amorphous materials of all sorts, they were 1% high and 2% for 50 bond lengths, and 1% high and 13% for 53 coordination numbers. The index did no better than predicting no change. No formation energy or thermal conductivity was compared.", "properties": {"Young's modulus": {"bar": "missed, with an error in a change of 31%, against a bar of 22% and 143% for predicting no change", "least_change_taken_as_resolved": "37%"}, "dielectric constant κ": {"bar": "missed, with an error in a change of 23%, against a bar of 15% and 40% for predicting no change", "least_change_taken_as_resolved": "27%"}, "mean bond length": {"bar": "missed, with an error in a change of 2.7% among films, against a bar of 2% and 22% for predicting no change", "least_change_taken_as_resolved": "4%"}, "mean coordination number": {"bar": "missed, with an error in a change of 13% (15% among films), against a bar of 10% and 69% for predicting no change", "least_change_taken_as_resolved": "17%"}}, "failed": {"refractive index": "an error in a change of 76%, against a bar of 3.5% and 18% for predicting no change"}}, "atoms_in_the_cell": {"C": 85, "H": 48}, "density_g_per_cm3": 2.759, "youngs_modulus_gpa": 506.515, "mean_coordination": 3.765, "mean_bond_length_angstrom": 1.491, "formation_energy_ev_per_atom": 0.347, "pressure_gpa": 42.876, "bulk_modulus_gpa": 335.355, "shear_modulus_gpa": 202.887, "failures": [], "structure_from_the_learned_potential": {"cubic_cell_side_angstrom": 8.634, "positions_angstrom": {"C": [[6.481, 0.398, 5.046], [1.578, 0.274, 2.15], [0.569, 1.777, 7.149], [2.478, 3.655, 5.425], [7.677, 6.141, 6.322], [3.127, 6.639, 6.642], [6.692, 4.886, 1.154], [1.099, 5.477, 7.395], [2.562, 5.732, 7.665], [2.616, 2.767, 7.981], [5.926, 6.316, 3.802], [6.037, 1.795, 6.938], [2.9, 0.629, 6.64], [2.444, 4.294, 1.258], [8.362, 5.223, 3.226], [2.925, 4.833, 3.342], [2.958, 6.264, 5.224], [5.554, 5.926, 1.335], [8.592, 4.371, 4.489], [4.047, 2.793, 8.054], [2.328, 7.902, 6.803], [6.732, 3.494, 3.047], [4.319, 1.863, 0.754], [6.134, 3.507, 0.777], [1.006, 3.354, 5.068], [1.562, 6.558, 4.938], [6.443, 2.618, 1.941], [4.995, 5.882, 2.73], [0.078, 6.67, 3.13], [3.094, 6.296, 0.313], [8.195, 0.904, 3.297], [0.297, 8.626, 5.467], [5.097, 0.789, 0.344], [3.92, 4.307, 1.28], [5.189, 6.983, 4.908], [2.541, 6.211, 2.73], [8.288, 0.759, 6.525], [2.171, 5.81, 1.332], [8.225, 3.915, 6.769], [3.194, 0.045, 4.146], [0.759, 0.746, 4.264], [5.778, 7.18, 0.664], [7.051, 1.423, 5.93], [3.36, 1.029, 5.277], [1.475, 6.978, 3.541], [6.789, 0.493, 3.638], [2.845, 2.325, 4.752], [3.898, 6.872, 2.906], [1.769, 8.465, 3.552], [1.434, 2.16, 4.23], [4.686, 3.289, 0.604], [6.974, 6.101, 7.603], [4.248, 4.588, 2.704], [3.9, 0.543, 2.904], [0.438, 3.374, 0.319], [5.661, 8.095, 7.098], [1.436, 2.616, 2.827], [0.087, 0.29, 2.01], [5.043, 8.239, 1.063], [8.387, 0.757, 0.618], [8.53, 2.063, 8.479], [6.145, 3.391, 4.319], [2.011, 1.514, 7.451], [6.212, 7.105, 7.974], [2.075, 1.627, 1.942], [3.803, 7.251, 4.38], [7.364, 4.629, 2.5], [5.498, 4.155, 6.578], [4.364, 5.505, 0.519], [3.184, 4.826, 4.798], [5.747, 0.768, 7.752], [4.975, 2.796, 6.864], [1.885, 3.456, 0.235], [3.554, 1.712, 2.06], [7.73, 4.772, 5.687], [0.366, 2.954, 6.322], [8.606, 4.494, 8.064], [0.34, 6.67, 6.921], [7.614, 5.377, 0.065], [6.379, 4.172, 5.413], [4.3, 8.112, 2.245], [8.324, 7.476, 1.94], [1.131, 7.53, 5.988], [5.831, 8.06, 5.641], [1.954, 3.969, 2.631]], "H": [[8.036, 3.514, 4.114], [8.114, 8.063, 5.035], [1.98, 7.908, 7.83], [1.267, 4.934, 6.49], [4.739, 5.264, 8.186], [0.257, 7.187, 1.076], [4.728, 3.782, 3.189], [0.088, 7.287, 7.775], [3.536, 2.592, 3.976], [1.028, 4.565, 2.676], [4.438, 1.079, 5.318], [3.776, 0.648, 7.272], [4.384, 2.565, 6.001], [1.993, 0.911, 8.361], [7.521, 2.238, 8.148], [4.6, 7.96, 7.243], [6.629, 3.195, 8.52], [1.813, 1.881, 0.948], [3.24, 7.365, 0.283], [0.418, 2.71, 2.5], [7.239, 6.878, 5.68], [5.088, 6.193, 5.635], [6.428, 8.312, 3.055], [6.653, 6.928, 3.342], [6.078, 4.517, 7.41], [3.067, 4.796, 7.539], [8.192, 6.121, 0.568], [2.026, 8.237, 1.418], [4.231, 4.597, 4.891], [7.258, 1.96, 1.702], [3.78, 2.627, 2.556], [1.144, 5.965, 1.087], [0.994, 5.66, 5.036], [5.624, 1.973, 2.156], [0.35, 0.048, 0.045], [6.136, 1.276, 3.315], [2.597, 3.649, 6.497], [0.099, 3.628, 1.309], [7.919, 0.065, 7.255], [7.365, 0.442, 0.443], [4.672, 4.846, 6.511], [8.14, 7.078, 3.957], [6.433, 5.498, 4.245], [4.155, 6.667, 6.922], [8.081, 1.961, 3.228], [7.281, 7.401, 1.667], [5.362, 2.646, 4.403], [7.391, 2.239, 5.331]]}}, "structure_relaxed_by_dft": {"cubic_cell_side_angstrom": 8.634, "positions_angstrom": {"C": [[6.494, 0.388, 5.038], [1.576, 0.26, 2.145], [0.572, 1.78, 7.163], [2.474, 3.649, 5.432], [7.689, 6.146, 6.328], [3.146, 6.633, 6.651], [6.684, 4.889, 1.15], [1.111, 5.461, 7.395], [2.574, 5.729, 7.674], [2.609, 2.768, 7.984], [5.953, 6.343, 3.777], [6.031, 1.784, 6.926], [2.907, 0.632, 6.645], [2.434, 4.304, 1.255], [8.373, 5.201, 3.219], [2.916, 4.83, 3.341], [2.971, 6.256, 5.23], [5.549, 5.925, 1.333], [8.568, 4.345, 4.5], [4.048, 2.804, 8.049], [2.35, 7.899, 6.817], [6.719, 3.493, 3.06], [4.315, 1.859, 0.757], [6.123, 3.514, 0.787], [0.988, 3.34, 5.062], [1.573, 6.558, 4.946], [6.394, 2.624, 1.961], [5.0, 5.879, 2.732], [0.083, 6.656, 3.134], [3.094, 6.303, 0.317], [8.195, 0.911, 3.291], [0.31, 8.623, 5.468], [5.071, 0.788, 0.325], [3.916, 4.312, 1.277], [5.211, 6.977, 4.903], [2.544, 6.213, 2.734], [8.294, 0.768, 6.515], [2.17, 5.815, 1.332], [8.212, 3.907, 6.782], [3.186, 0.043, 4.146], [0.761, 0.737, 4.256], [5.771, 7.188, 0.664], [7.064, 1.419, 5.907], [3.363, 1.026, 5.275], [1.474, 6.976, 3.549], [6.786, 0.52, 3.631], [2.845, 2.321, 4.751], [3.902, 6.873, 2.91], [1.765, 8.458, 3.549], [1.431, 2.149, 4.226], [4.681, 3.296, 0.596], [7.0, 6.122, 7.61], [4.236, 4.585, 2.705], [3.91, 0.547, 2.913], [0.435, 3.364, 0.328], [5.684, 8.099, 7.091], [1.446, 2.595, 2.821], [0.082, 0.287, 2.005], [5.027, 8.239, 1.054], [8.391, 0.739, 0.599], [8.524, 2.053, 8.486], [6.099, 3.436, 4.321], [2.013, 1.51, 7.468], [6.208, 7.102, 7.971], [2.081, 1.607, 1.934], [3.815, 7.25, 4.385], [7.368, 4.62, 2.493], [5.492, 4.176, 6.603], [4.364, 5.508, 0.515], [3.189, 4.82, 4.802], [5.759, 0.765, 7.745], [4.979, 2.8, 6.873], [1.878, 3.468, 0.227], [3.559, 1.711, 2.059], [7.721, 4.762, 5.691], [0.377, 2.96, 6.33], [8.615, 4.486, 8.068], [0.362, 6.663, 6.932], [7.623, 5.374, 0.074], [6.352, 4.191, 5.424], [4.297, 8.118, 2.25], [8.328, 7.469, 1.947], [1.15, 7.531, 5.999], [5.854, 8.05, 5.641], [1.945, 3.959, 2.618]], "H": [[8.011, 3.493, 4.14], [8.133, 8.051, 5.05], [2.004, 7.91, 7.847], [1.289, 4.928, 6.486], [4.735, 5.275, 8.177], [0.254, 7.19, 1.074], [4.711, 3.769, 3.174], [0.121, 7.277, 7.793], [3.526, 2.584, 3.972], [1.011, 4.534, 2.663], [4.441, 1.058, 5.318], [3.787, 0.682, 7.257], [4.41, 2.566, 5.992], [2.004, 0.898, 8.379], [7.517, 2.237, 8.157], [4.614, 7.989, 7.225], [6.63, 3.187, 8.543], [1.808, 1.852, 0.946], [3.235, 7.374, 0.28], [0.426, 2.684, 2.496], [7.248, 6.883, 5.69], [5.119, 6.169, 5.61], [6.391, 8.398, 2.995], [6.599, 7.012, 3.276], [6.067, 4.496, 7.449], [3.071, 4.789, 7.552], [8.204, 6.097, 0.592], [2.01, 8.214, 1.413], [4.237, 4.578, 4.887], [7.19, 1.95, 1.695], [3.756, 2.634, 2.547], [1.141, 5.973, 1.089], [0.999, 5.67, 5.052], [5.562, 2.007, 2.19], [0.392, 0.051, 0.044], [6.165, 1.35, 3.376], [2.605, 3.639, 6.499], [0.092, 3.631, 1.312], [7.919, 0.063, 7.238], [7.378, 0.392, 0.394], [4.648, 4.844, 6.525], [8.117, 7.052, 3.952], [6.552, 5.584, 4.192], [4.181, 6.648, 6.925], [8.073, 1.968, 3.213], [7.283, 7.385, 1.691], [5.314, 2.692, 4.412], [7.351, 2.242, 5.292]]}}, "run_times": ["melt and quenches on learned NEPs in LAMMPS, and an anneal on PET-MAD-S 1.6, 6 runs (133 to 134 atoms): 10,232 to 16,653 s each on 4 vCPUs (AMD EPYC).", "r²SCAN+rVV10 relaxation in VASP, 6 runs (133 to 134 atoms): 186 to 2,635 s each on 16 vCPUs (AMD EPYC, Intel Xeon).", "r²SCAN response to a field in VASP, 2 runs (133 to 134 atoms): 786 to 960 s each on 16 vCPUs (AMD EPYC).", "r²SCAN+rVV10 force constants in VASP, 2 runs (133 to 134 atoms): 877 to 886 s each on 16 vCPUs (AMD EPYC).", "r²SCAN+rVV10 elastic constants in VASP, with no result: 566 s on 16 vCPUs (AMD EPYC).", "HSE06 levels in VASP, 4 runs (133 to 134 atoms): 57 to 83 s each on 16 vCPUs (AMD EPYC).", "r²SCAN optical spectrum in VASP, 4 runs (133 to 134 atoms): 210 to 299 s each on 16 vCPUs (AMD EPYC).", "r²SCAN+rVV10 elastic constants in VASP, 4 runs (133 to 134 atoms): 580 to 1,038 s each on 16 vCPUs (AMD EPYC).", "r²SCAN response to a field in VASP, with no result, 2 runs: 45 to 212 s each on 16 vCPUs (AMD EPYC)."]}